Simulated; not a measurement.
{"formula": "Pd3PtSi2", "space_group": "Pmc2_1", "property": "orbital make-up of the electronic states", "method": {"name": "r²SCAN, with Löwdin's projections of the states", "program": "our DFT code", "known_error": "In our tests on 61 crystals, our DFT code and VASP agreed within 0.05 eV on a centre and 1 point on a share nine times in ten, but another choice of orbitals often changes a share by 10 to 60% of itself, and typically moves a centre by 0.1 eV, or by 0.3 for an early metal's d and 0.7 for a metal's p."}, "notes": ["Our DFT code projects the states on free atoms' orbitals, made orthogonal by Löwdin's method, and our own script averages over energy, so counts and shares are approximate.", "A shell's centre is the mean energy of the middle 80% of its filled states, over all its element's atoms, and its marks are the means around their 10% and 90% points. Its count includes its share of the bonds, so a formally empty shell has one too.", "Energies are from the Fermi level, and states are counted down to −12 eV, or −17 for Si 3p. A shell may have gaps between its marks, so its centre is a mean and needn't be a level. Weight in a distant band can pull a mark far out, and the centre too.", "Densities of states are of both spins, and are converged to about 5%, except beside narrow peaks and in dips. Those at the Fermi level are averaged over about 0.1 eV, so beside a steep edge they take in its tail.", "The rest of the states lies in shells that aren't named, such as most elements' outer s, or in no orbital, as between the atoms. Most metals' empty p shells aren't projected on, so their neighbours' counts and shares take in part of that weight.", "These states are calculated without spin–orbit coupling, which would split Pt 5d."], "structure": {"cell": {"a": 3.707, "b": 7.323, "c": 6.306}, "sites": [["Pd", "2a", 0, 0.0863, 0], ["Pd", "2a", 0, 0.3229, 0.3979], ["Pd", "2b", 0.5, 0.1777, 0.6714], ["Pt", "2b", 0.5, 0.3993, 0.0603], ["Si", "2a", 0, 0.3735, 0.7881], ["Si", "2b", 0.5, 0.127, 0.2848]], "relaxed_in": "r²SCAN", "starting_structure": "a calculated one from the Alexandria database"}, "values": {"filled_shells": {"Pd 4d": {"electrons_per_atom": 9.3, "centre_eV": -4.09, "lower_mark_eV": -6.4, "upper_mark_eV": -2.0}, "Pt 5d": {"electrons_per_atom": 9.1, "centre_eV": -3.91, "lower_mark_eV": -6.4, "upper_mark_eV": -1.9}, "Si 3p": {"electrons_per_atom": 2.8, "centre_eV": -4.94, "lower_mark_eV": -7.2, "upper_mark_eV": -1.1}}, "states_at_the_fermi_level_per_eV_per_atom": 0.18, "mean_states_per_eV_per_atom_in_ranges_from_the_fermi_level": {"−1.5 to 0 eV": 0.3, "−0.3 to 0 eV": 0.17, "0 to 0.3 eV": 0.16, "0 to 1.5 eV": 0.31}, "shares_at_the_fermi_level_percent": {"Si 3p": 40, "Pd 4d": 25, "Pt 5d": 14, "the rest": 21}, "states_at_the_fermi_level_per_eV_per_atom_of_its_element": {"Pd 4d": 0.09, "Pt 5d": 0.14, "Si 3p": 0.21}}, "ground_state": {"method": "r²SCAN", "program": "our DFT code", "energy_above_hull_meV_per_atom": 51, "magnetic_order": "none"}, "notes_on_the_results": {"notes": ["Within 1.5 eV of the Fermi level the density of states, per eV and atom and averaged over about 0.1 eV, is highest (0.54) at the lower end of that range. Within 1.5 eV of the Fermi level it is lowest (0.13) at +0.35 eV."]}, "run_times": {"this_property": ["Our DFT code, r²SCAN single point with density of states (12 atoms, 300 k-points, 1,782-point k-mesh for the density of states): 50 s on 16 vCPUs (AMD EPYC)."]}}